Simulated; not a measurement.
{"material": "amorphous Y₂O₃ on monolayer MoTe₂", "family": "amorphous insulators on monolayer channels", "design": {"channel": "MoTe2", "host": "Y", "guest": null, "share": 0.2, "nitrogen": 0}, "what": "one periodic stack of amorphous Y₂O₃ and monolayer MoTe₂, with two interfaces", "formula": "Mo12Y54H8O85Te24", "method": "A stack is periodic, with one perfect trigonal prismatic sheet of 12 formula units between the two faces of a film of the insulator. The film was melted and quenched alone by the learned potential PET-MAD, with every mass set to 25 u, and four hydrogens on each face, which extra anions balance (two H₂O in an oxide). Restraints kept it within 21 Å, the anions apart, and each hydrogen on an anion near its face. That potential, with D3's dispersion, laid the sheet on the film and set the stack's height. Then r²SCAN+rVV10 relaxed its atoms for up to about eight steps at Γ, and r²SCAN at one other k-point lined up the sheet and the film's middle by the potentials at their atoms. The insulator's edges are medians over 6 cells of the glass alone, which PET-MAD quenched and r²SCAN relaxed. They are from PBE0 with 1/ε∞ of exact exchange, in one snapshot of PET-MAD's zero-point and 300 K vibrations. The sheet is cut from the 2H crystal, as r²SCAN+rVV10 relaxes that. Its edges are the free sheet's in HSE06, each moved as spin–orbit coupling moves r²SCAN's. The code is our DFT code, but for the crystal, the spin–orbit shifts and the glass's ε∞, which are VASP's.", "check_against_measurements": {"summary": "This method failed its check, against 20 barriers for holes by photoemission on MoS₂ and WS₂ of one or more layers. A change of insulator was 1.31 eV off (root mean square), where 0.5 was allowed and predicting no change gives 1.28. The values were 1.0 eV off, and the worst, one each of TiO₂ and ZnO, 2.5 eV. Three changes of channel on silica were 0.95 eV off, against 0.57. Six conduction edges by internal photoemission were from 0.4 eV too low to 1.4 eV too high. These figures are from before hydrogen was tethered to the anions in the melt. The channel's gap, which the barrier for electrons subtracts, is unchecked, as are the density, the permittivity and the bonds.", "properties": {}}, "caveats": ["The barriers rest on the dipoles of the film's faces, which the potential and the assumed amount of hydrogen set, and the standard errors leave that out. The potential feels no long-range field, and nothing keeps a film unpolarised. So a stack's barriers are for the film's middle, between faces whose own can differ by 2 eV. An insulator that is grown on a sheet may meet it quite differently, and its screening of the sheet's gap isn't included.", "A stack has a gap if r²SCAN gives it over 0.3 eV at its one k-point. The others are averaged in, and the mean is unsound if they are the majority.", "By our own rule, a cell is partly crystallised if its cations' strongest Bragg peak is over half a perfect crystal's. Glassy ones have 0.15 to 0.4 of it, and some lie between.", "The hybrid's gaps of these glasses can miss those of real films by about 2 eV either way. Silica's is 9.9 eV against a measured 8.9 (Afanas'ev and Stesmans, 2000).", "The quick quench leaves defects in some films, such as molecules of water, or silicon with under four anions."], "this_stack": {"electron_barrier_ev": 2.455, "hole_barrier_ev": 1.637, "r2scan_gap_at_one_k_point_ev": 1.491}, "mean_of_all_stacks": {"electron_barrier_ev": 2.704, "hole_barrier_ev": 1.387, "percent_with_a_gap": 100.0}, "partly_crystallised": false, "strongest_bragg_peak_of_the_cations": 0.455, "closest_pair_across_without_hydrogen": {"atoms": "Te–O", "angstrom": 2.98}, "hydrogens_on_no_anion": 0, "oxygens_with_two_or_more_hydrogens": 0, "quench_ps": 14.7, "structure_from_learned_potential": {"lattice_angstrom": [[12.271, 0.0, 0.0], [-6.135, 10.627, 0.0], [0.0, 0.0, 23.822]], "sites_fractional": [["Mo", 0.1588, 0.6103, 0.0713], ["Te", 0.8292, 0.2797, 0.9965], ["Te", 0.8281, 0.2797, 0.1477], ["Mo", 0.3266, 0.9428, 0.0719], ["Te", 0.993, 0.6097, 0.9939], ["Te", 0.9928, 0.611, 0.147], ["Mo", 0.1648, 0.1122, 0.0723], ["Te", 0.8276, 0.7768, 0.9944], ["Te", 0.8265, 0.7718, 0.1438], ["Mo", 0.3271, 0.446, 0.0708], ["Te", 0.9967, 0.1115, 0.9982], ["Te", 0.9946, 0.1115, 0.1445], ["Mo", 0.4921, 0.7757, 0.0707], ["Te", 0.1602, 0.4448, 0.9958], ["Te", 0.1621, 0.4464, 0.1475], ["Mo", 0.4933, 0.2785, 0.0712], ["Te", 0.1625, 0.9457, 0.9953], ["Te", 0.1595, 0.9421, 0.1462], ["Mo", 0.6585, 0.6091, 0.0692], ["Te", 0.3261, 0.2784, 0.9958], ["Te", 0.3293, 0.2812, 0.1474], ["Mo", 0.8273, 0.9412, 0.0713], ["Te", 0.4925, 0.6108, 0.994], ["Te", 0.494, 0.6111, 0.1456], ["Mo", 0.6634, 0.1133, 0.0713], ["Te", 0.3257, 0.7763, 0.9961], ["Te", 0.3265, 0.7759, 0.1468], ["Mo", 0.8276, 0.4456, 0.0709], ["Te", 0.4941, 0.1089, 0.9978], ["Te", 0.495, 0.1116, 0.1466], ["Mo", 0.9949, 0.7761, 0.0695], ["Te", 0.6597, 0.4428, 0.9945], ["Te", 0.6601, 0.445, 0.1459], ["Mo", 0.9953, 0.2816, 0.072], ["Te", 0.661, 0.9432, 0.9977], ["Te", 0.6604, 0.9439, 0.1455], ["O", 0.5508, 0.6374, 0.4914], ["O", 0.7717, 0.0907, 0.7845], ["O", 0.7576, 0.571, 0.4903], ["O", 0.0729, 0.2686, 0.3203], ["Y", 0.9415, 0.2973, 0.4908], ["Y", 0.3318, 0.8243, 0.3755], ["Y", 0.6201, 0.3736, 0.3402], ["O", 0.8652, 0.8844, 0.4601], ["Y", 0.9339, 0.5749, 0.8221], ["O", 0.9026, 0.4004, 0.773], ["O", 0.3259, 0.4841, 0.2862], ["Y", 0.431, 0.8692, 0.6454], ["Y", 0.3066, 0.2664, 0.8307], ["O", 0.3693, 0.9148, 0.2901], ["O", 0.7363, 0.2087, 0.516], ["O", 0.2095, 0.129, 0.5679], ["Y", 0.8365, 0.8473, 0.642], ["O", 0.8733, 0.6965, 0.3837], ["O", 0.1182, 0.6997, 0.7717], ["Y", 0.1719, 0.4861, 0.3365], ["O", 0.6713, 0.7922, 0.815], ["Y", 0.5111, 0.6445, 0.6626], ["O", 0.3715, 0.1672, 0.6522], ["Y", 0.5596, 0.0616, 0.4703], ["O", 0.135, 0.6667, 0.5561], ["O", 0.6478, 0.9331, 0.4858], ["O", 0.4172, 0.5173, 0.729], ["Y", 0.2844, 0.2924, 0.2994], ["O", 0.3879, 0.0701, 0.5006], ["O", 0.8686, 0.1693, 0.417], ["Y", 0.7224, 0.69, 0.433], ["O", 0.0051, 0.3643, 0.5796], ["O", 0.2778, 0.3061, 0.3941], ["O", 0.1414, 0.0764, 0.8163], ["Y", 0.1174, 0.4557, 0.7656], ["O", 0.7756, 0.4258, 0.8717], ["O", 0.5334, 0.8179, 0.2709], ["O", 0.6259, 0.2193, 0.7924], ["O", 0.9249, 0.1411, 0.8621], ["Y", 0.6562, 0.9184, 0.7335], ["Y", 0.8218, 0.28, 0.8531], ["Y", 0.4301, 0.2141, 0.5647], ["O", 0.9559, 0.764, 0.8347], ["O", 0.121, 0.1432, 0.6871], ["Y", 0.0392, 0.8841, 0.4035], ["O", 0.3245, 0.7933, 0.4701], ["O", 0.3521, 0.9853, 0.7668], ["Y", 0.712, 0.0184, 0.5762], ["O", 0.6834, 0.3215, 0.6747], ["Y", 0.8053, 0.3497, 0.5975], ["Y", 0.4649, 0.7562, 0.5139], ["O", 0.696, 0.6914, 0.7008], ["O", 0.0704, 0.8232, 0.4894], ["O", 0.4132, 0.3547, 0.5069], ["Y", 0.95, 0.5878, 0.3334], ["Y", 0.2238, 0.9696, 0.2873], ["Y", 0.5969, 0.5201, 0.5484], ["O", 0.2923, 0.6009, 0.8165], ["O", 0.8224, 0.8953, 0.2465], ["O", 0.4144, 0.229, 0.325], ["Y", 0.33, 0.7796, 0.7866], ["O", 0.8998, 0.5573, 0.633], ["O", 0.6913, 0.7818, 0.3576], ["Y", 0.2311, 0.3155, 0.5402], ["O", 0.0323, 0.4574, 0.8586], ["Y", 0.4892, 0.1542, 0.7175], ["O", 0.1568, 0.1037, 0.2679], ["Y", 0.782, 0.2318, 0.722], ["Y", 0.9651, 0.0798, 0.2803], ["O", 0.8045, 0.1826, 0.6326], ["O", 0.6728, 0.2357, 0.2909], ["O", 0.6291, 0.624, 0.2535], ["Y", 0.1419, 0.5885, 0.4665], ["O", 0.9979, 0.4527, 0.298], ["O", 0.4485, 0.2138, 0.8748], ["Y", 0.9303, 0.6661, 0.5476], ["O", 0.2677, 0.5158, 0.5075], ["O", 0.1627, 0.5782, 0.6864], ["Y", 0.0062, 0.2136, 0.6351], ["O", 0.1956, 0.3216, 0.78], ["Y", 0.0206, 0.9962, 0.5232], ["Y", 0.7609, 0.9656, 0.4022], ["O", 0.8951, 0.0215, 0.5888], ["Y", 0.167, 0.0083, 0.6507], ["O", 0.9292, 0.4781, 0.4998], ["Y", 0.1408, 0.9008, 0.8002], ["O", 0.563, 0.24, 0.4234], ["O", 0.7579, 0.6598, 0.5971], ["Y", 0.578, 0.0163, 0.2965], ["O", 0.4304, 0.2826, 0.7612], ["O", 0.555, 0.5155, 0.3801], ["O", 0.9841, 0.2661, 0.7179], ["O", 0.6371, 0.3572, 0.5563], ["O", 0.7823, 0.0788, 0.3094], ["O", 0.3981, 0.6882, 0.6002], ["O", 0.4802, 0.4588, 0.8495], ["O", 0.036, 0.8102, 0.3021], ["O", 0.8073, 0.408, 0.3813], ["O", 0.0391, 0.8516, 0.7144], ["O", 0.5226, 0.9002, 0.8235], ["O", 0.1422, 0.6524, 0.3776], ["O", 0.6522, 0.8626, 0.637], ["O", 0.0802, 0.404, 0.4202], ["O", 0.5769, 0.0342, 0.6924], ["O", 0.0099, 0.8644, 0.5945], ["O", 0.7698, 0.5359, 0.2902], ["O", 0.666, 0.1107, 0.8928], ["Y", 0.2466, 0.8716, 0.5339], ["O", 0.8575, 0.9421, 0.728], ["Y", 0.8674, 0.2777, 0.3408], ["O", 0.4941, 0.9431, 0.5605], ["O", 0.5466, 0.9732, 0.3849], ["Y", 0.0128, 0.1268, 0.7684], ["Y", 0.8186, 0.741, 0.2992], ["Y", 0.4905, 0.0563, 0.8476], ["Y", 0.3477, 0.1587, 0.4172], ["Y", 0.7112, 0.5196, 0.6746], ["Y", 0.8185, 0.7643, 0.7763], ["O", 0.2821, 0.8823, 0.8642], ["O", 0.2503, 0.9614, 0.3791], ["Y", 0.6123, 0.3921, 0.8215], ["Y", 0.7102, 0.9723, 0.8615], ["Y", 0.3971, 0.4914, 0.4354], ["Y", 0.7333, 0.3872, 0.4685], ["Y", 0.0791, 0.7007, 0.6788], ["Y", 0.325, 0.3273, 0.6931], ["O", 0.7629, 0.5528, 0.7686], ["Y", 0.0712, 0.1906, 0.4087], ["O", 0.3669, 0.6302, 0.3848], ["Y", 0.1894, 0.537, 0.6014], ["O", 0.5085, 0.4599, 0.6329], ["O", 0.9586, 0.0044, 0.3612], ["O", 0.2201, 0.3718, 0.6242], ["O", 0.1452, 0.0734, 0.4453], ["Y", 0.5067, 0.6432, 0.3159], ["O", 0.0484, 0.1994, 0.5037], ["O", 0.4572, 0.7666, 0.7197], ["O", 0.2519, 0.8735, 0.6344], ["Y", 0.4698, 0.6086, 0.8081], ["H", 0.6536, 0.5596, 0.2532], ["H", 0.7374, 0.8804, 0.2496], ["H", 0.465, 0.7956, 0.245], ["H", 0.7019, 0.2729, 0.2543], ["H", 0.9816, 0.1548, 0.8927], ["H", 0.0982, 0.4878, 0.8863], ["H", 0.4572, 0.2343, 0.9141], ["H", 0.2548, 0.8382, 0.8994]]}, "structure_after_r2scan": {"lattice_angstrom": [[12.271, 0.0, 0.0], [-6.135, 10.627, 0.0], [0.0, 0.0, 23.822]], "sites_fractional": [["Mo", 0.1543, 0.5904, 0.0704], ["Te", 0.8263, 0.2634, 0.9952], ["Te", 0.8246, 0.2621, 0.1458], ["Mo", 0.3231, 0.9243, 0.0713], ["Te", 0.9897, 0.5931, 0.9937], ["Te", 0.9893, 0.593, 0.1464], ["Mo", 0.1605, 0.0931, 0.0717], ["Te", 0.8231, 0.7569, 0.9938], ["Te", 0.8231, 0.7545, 0.1447], ["Mo", 0.322, 0.4283, 0.07], ["Te", 0.993, 0.0922, 0.9972], ["Te", 0.9906, 0.0928, 0.1438], ["Mo", 0.4889, 0.7584, 0.0701], ["Te", 0.1562, 0.4262, 0.994], ["Te", 0.1568, 0.4269, 0.1473], ["Mo", 0.4907, 0.2601, 0.0702], ["Te", 0.1589, 0.9274, 0.995], ["Te", 0.1575, 0.9248, 0.1465], ["Mo", 0.6538, 0.5907, 0.0698], ["Te", 0.3218, 0.2605, 0.9958], ["Te", 0.326, 0.2634, 0.1462], ["Mo", 0.8239, 0.9223, 0.0705], ["Te", 0.4889, 0.5931, 0.9935], ["Te", 0.4882, 0.593, 0.1459], ["Mo", 0.66, 0.095, 0.0696], ["Te", 0.3214, 0.7574, 0.9954], ["Te", 0.3219, 0.7564, 0.1462], ["Mo", 0.8228, 0.4285, 0.0701], ["Te", 0.4899, 0.09, 0.9962], ["Te", 0.4924, 0.093, 0.1457], ["Mo", 0.9917, 0.7593, 0.0696], ["Te", 0.6556, 0.4261, 0.9937], ["Te", 0.6554, 0.4262, 0.1462], ["Mo", 0.9922, 0.2628, 0.0705], ["Te", 0.6584, 0.9254, 0.9962], ["Te", 0.658, 0.9267, 0.1445], ["O", 0.5508, 0.6416, 0.4911], ["O", 0.7746, 0.0965, 0.7843], ["O", 0.7577, 0.5757, 0.4902], ["O", 0.0714, 0.2709, 0.3215], ["Y", 0.941, 0.3008, 0.491], ["Y", 0.3325, 0.8271, 0.3761], ["Y", 0.6195, 0.3765, 0.342], ["O", 0.8651, 0.8894, 0.4605], ["Y", 0.9357, 0.5794, 0.8209], ["O", 0.9051, 0.4059, 0.7723], ["O", 0.3255, 0.4869, 0.2877], ["Y", 0.4318, 0.8725, 0.6457], ["Y", 0.3097, 0.2711, 0.8294], ["O", 0.3688, 0.9194, 0.2903], ["O", 0.7358, 0.213, 0.5163], ["O", 0.2099, 0.1355, 0.5683], ["Y", 0.837, 0.852, 0.642], ["O", 0.8734, 0.7006, 0.3842], ["O", 0.1208, 0.7057, 0.7717], ["Y", 0.1719, 0.49, 0.3379], ["O", 0.6743, 0.7972, 0.8146], ["Y", 0.5118, 0.6482, 0.6623], ["O", 0.3726, 0.1719, 0.6522], ["Y", 0.559, 0.0655, 0.4715], ["O", 0.1358, 0.6718, 0.557], ["O", 0.6467, 0.9372, 0.4859], ["O", 0.4154, 0.5202, 0.7282], ["Y", 0.2831, 0.2957, 0.3012], ["O", 0.388, 0.0754, 0.501], ["O", 0.8684, 0.1725, 0.4173], ["Y", 0.7225, 0.6951, 0.4334], ["O", 0.0082, 0.3698, 0.5791], ["O", 0.276, 0.3104, 0.3952], ["O", 0.1439, 0.0811, 0.8156], ["Y", 0.1199, 0.4603, 0.7651], ["O", 0.7784, 0.4303, 0.8713], ["O", 0.524, 0.82, 0.2724], ["O", 0.6292, 0.224, 0.7916], ["O", 0.9274, 0.1475, 0.8623], ["Y", 0.6579, 0.9229, 0.7333], ["Y", 0.8245, 0.2844, 0.8521], ["Y", 0.4302, 0.2199, 0.5649], ["O", 0.9591, 0.7692, 0.8347], ["O", 0.1228, 0.1486, 0.6872], ["Y", 0.0399, 0.8875, 0.4043], ["O", 0.3244, 0.7985, 0.4704], ["O", 0.3552, 0.9898, 0.766], ["Y", 0.7124, 0.0235, 0.5769], ["O", 0.6848, 0.3259, 0.6745], ["Y", 0.8085, 0.3564, 0.5971], ["Y", 0.4645, 0.7598, 0.5139], ["O", 0.696, 0.6956, 0.7013], ["O", 0.0701, 0.8252, 0.4894], ["O", 0.4133, 0.3589, 0.5061], ["Y", 0.9498, 0.59, 0.3351], ["Y", 0.2229, 0.9732, 0.289], ["Y", 0.5974, 0.5248, 0.5484], ["O", 0.2947, 0.6055, 0.8167], ["O", 0.8215, 0.8968, 0.2459], ["O", 0.4139, 0.2332, 0.3266], ["Y", 0.3316, 0.7837, 0.7863], ["O", 0.9009, 0.5623, 0.6333], ["O", 0.6917, 0.7857, 0.3574], ["Y", 0.2314, 0.3214, 0.5394], ["O", 0.0357, 0.4627, 0.8581], ["Y", 0.4925, 0.1595, 0.7165], ["O", 0.1572, 0.1079, 0.2683], ["Y", 0.785, 0.2371, 0.7214], ["Y", 0.9643, 0.0813, 0.2814], ["O", 0.8075, 0.1887, 0.6322], ["O", 0.6733, 0.2404, 0.2916], ["O", 0.6279, 0.6239, 0.2541], ["Y", 0.1408, 0.5935, 0.4677], ["O", 0.9987, 0.4561, 0.2987], ["O", 0.4527, 0.219, 0.8742], ["Y", 0.9304, 0.6706, 0.5479], ["O", 0.2693, 0.5232, 0.5072], ["O", 0.1655, 0.5847, 0.6867], ["Y", 0.0082, 0.2184, 0.6346], ["O", 0.1975, 0.3258, 0.7802], ["Y", 0.0205, 0.0007, 0.5238], ["Y", 0.7582, 0.9689, 0.4025], ["O", 0.8957, 0.0263, 0.5889], ["Y", 0.1681, 0.0136, 0.6509], ["O", 0.9279, 0.4817, 0.5018], ["Y", 0.1435, 0.9052, 0.7999], ["O", 0.5635, 0.2453, 0.4238], ["O", 0.7584, 0.6641, 0.5972], ["Y", 0.5779, 0.0222, 0.2977], ["O", 0.4341, 0.2876, 0.7603], ["O", 0.5551, 0.5198, 0.3801], ["O", 0.9873, 0.2719, 0.7175], ["O", 0.638, 0.3633, 0.5568], ["O", 0.7814, 0.081, 0.3097], ["O", 0.3995, 0.6933, 0.6003], ["O", 0.4833, 0.4637, 0.8481], ["O", 0.0353, 0.8127, 0.3019], ["O", 0.8089, 0.4113, 0.3825], ["O", 0.0405, 0.8564, 0.7147], ["O", 0.526, 0.9059, 0.8225], ["O", 0.1423, 0.6562, 0.3785], ["O", 0.6524, 0.8665, 0.637], ["O", 0.0791, 0.4085, 0.421], ["O", 0.5796, 0.0384, 0.6916], ["O", 0.0118, 0.8693, 0.5947], ["O", 0.7705, 0.5385, 0.2909], ["O", 0.6681, 0.1146, 0.8926], ["Y", 0.2472, 0.8767, 0.5346], ["O", 0.8594, 0.9472, 0.7274], ["Y", 0.8687, 0.2812, 0.3414], ["O", 0.4933, 0.9471, 0.5608], ["O", 0.5471, 0.9789, 0.3855], ["Y", 0.0152, 0.1325, 0.7684], ["Y", 0.8192, 0.7432, 0.2998], ["Y", 0.4931, 0.0615, 0.8464], ["Y", 0.3478, 0.1636, 0.4186], ["Y", 0.7125, 0.5237, 0.6742], ["Y", 0.8222, 0.7703, 0.776], ["O", 0.2861, 0.8867, 0.8639], ["O", 0.2507, 0.9651, 0.38], ["Y", 0.615, 0.3969, 0.8202], ["Y", 0.7125, 0.9768, 0.8604], ["Y", 0.3976, 0.4962, 0.4355], ["Y", 0.7333, 0.392, 0.4694], ["Y", 0.0809, 0.7066, 0.6785], ["Y", 0.3264, 0.3313, 0.6921], ["O", 0.766, 0.5582, 0.7681], ["Y", 0.0692, 0.1921, 0.4095], ["O", 0.3683, 0.6367, 0.3849], ["Y", 0.1914, 0.5422, 0.6018], ["O", 0.5096, 0.4637, 0.6329], ["O", 0.9578, 0.0062, 0.3616], ["O", 0.2225, 0.3774, 0.6235], ["O", 0.1451, 0.0768, 0.4458], ["Y", 0.5069, 0.6475, 0.3162], ["O", 0.048, 0.2029, 0.504], ["O", 0.4595, 0.7695, 0.7201], ["O", 0.2528, 0.8777, 0.635], ["Y", 0.4726, 0.6138, 0.8065], ["H", 0.6538, 0.5603, 0.2539], ["H", 0.7373, 0.8835, 0.2503], ["H", 0.4468, 0.7995, 0.2528], ["H", 0.7062, 0.2841, 0.2564], ["H", 0.9861, 0.161, 0.8921], ["H", 0.1066, 0.4951, 0.8833], ["H", 0.4624, 0.2423, 0.9132], ["H", 0.2589, 0.8402, 0.8986]]}, "definitions": "The barrier for holes is the channel's valence edge less the insulator's, and that for electrons is the insulator's conduction edge less the channel's. By our own rule, the glass's valence edge passes over one filled level for every 20 anions, which in oxides usually puts it 0.2 to 0.7 eV under the highest, and with nitrogen can put it further. Its conduction edge passes over up to as many empty levels that are spread over fewer than ten atoms.", "run_times": ["r²SCAN and HSE06 on the channel in our DFT code, 2 runs (3 to 12 atoms): 17 to 235 s each on 16 vCPUs (AMD EPYC, Intel Xeon).", "melt, quench and vibrations of the glass with PET-MAD, 6 runs (100 atoms): 794 to 1,457 s each on 4 vCPUs (AMD EPYC, Intel Xeon).", "r²SCAN relaxation of the glass in our DFT code, 6 runs (100 atoms): 71 to 793 s each on 16 vCPUs (AMD EPYC, Intel Xeon).", "levels of the glass in our DFT code, once with HSE06 and twice with dielectric-dependent PBE0, 6 runs (100 atoms): 268 to 374 s each on 16 vCPUs (AMD EPYC, Intel Xeon).", "melt and quench of the film with PET-MAD, 16 runs (147 atoms): 976 to 3,776 s each on 4 vCPUs (AMD EPYC, Intel Xeon).", "relaxation of the sheet on the film with PET-MAD and D3, 16 runs (183 atoms): 474 to 769 s each on 4 vCPUs (AMD EPYC).", "r²SCAN+rVV10 relaxation of the stack in our DFT code, 15 runs (183 atoms): 103 to 216 s each on 16 vCPUs (AMD EPYC, Intel Xeon).", "r²SCAN+rVV10 relaxation of the stack in our DFT code, with no result as it stopped with an error, 2 runs: 3,392 to 3,500 s each on 16 vCPUs (AMD EPYC)."]}